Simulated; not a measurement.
{"film": "amorphous In–Ga oxide (In:Ga = 3:1)", "defect": "an oxygen vacancy", "method": "Plane-wave PAW DFT in VASP 6.6.1, with the potentials In_d, Ga_d_GW, Zn, O and H, at 450 eV, in a periodic amorphous cell of about 72 metal atoms, made self-consistent at the one k-point (¼, ¼, ¼). Each run begins with a rough one in PBEsol, which in a charged cell gives a BRMIX warning, as it starts from neutral atoms. Every run is a single point at a structure that r²SCAN relaxed in our DFT code, in a cell that a learned potential had quenched. A defect's structure is a minimum from a search about one site. It needn't be the lowest there, nor its charge the stable one. The cell has one defect for about 100 O, and a uniform background cancels any charge. Its O are matched to the perfect film's by the least movement, which also names any vacant site, and a distance from the defect is from the nearest of that site and its H. r²SCAN and LAK are meta-GGAs, and HSE06 is a screened hybrid. A quadrupole coupling, as NMR sees it, is C_Q = eQV_zz/h, where V_zz is the largest principal value in size of the electric field gradient at the nucleus, with the atoms at rest and no spin. η is that tensor's asymmetry, from 0 to 1, and near 1 the sign of C_Q means little. Q is 2.85783 for ²H, −25.58 for ¹⁷O, 772 for ¹¹⁵In, 107 for ⁷¹Ga and 122 for ⁶⁷Zn, in mb (Pyykkö, Mol. Phys. 116, 1328, 2018), the last good to 8%. The cores are frozen, so their polarisation is left out. The atoms described are any H, any hydroxyl's O, the nearest metal to any H on metal and, where electrons are trapped, the nearby metal or pair of metals whose spheres gain most s electrons in r²SCAN. Beside an H, those must also match the metals that hold the electrons in our DFT code. If that leaves no O or no metal, the most changed one is added, which is that within 4 Å whose 1s level the defect moves most, up or down. In, Ga and Zn count as bonded to O within 2.65, 2.35 and 2.5 Å, and to H within 2.45, 2.2 and 2.25, and H to O within 1.3.", "film's_making": "The film is modelled by 8 cubic, periodic and stoichiometric cells of 180 atoms, with no surface and no hydrogen of their own. A learned potential cooled each from a melt, at 10 K/ps from 1,900 to 700 K, at no pressure. r²SCAN relaxed the cells to zero pressure, though a cube keeps a shear stress of about 1 GPa, and aged them: it put a vacancy (neutral, and +2) or a proton at each O, or a hydride beside each metal atom, relaxed, undid that and relaxed again, and kept any form that was over 0.04 eV lower with no O–O or metal–metal bond. A wider search can still find lower ones. A sputtered or ALD film isn't made so, and its structure may differ.", "known_errors": "Against PySCF's r²SCAN with all electrons in 11 small molecules, the gradients at In, Ga and Zn were on average 10 to 12% too small with the usual potentials, and 2 to 4% with semicore ones, which free the next s and p shells. With either they were about 4% too small at O, and 3% too large at H. In four cells of amorphous InGaZnO₄, semicore potentials raised In's by 10%, Ga's by 9% and Zn's by 4%. No value here is corrected for that. In five defects' cells with the usual potentials, a cutoff of 600 eV or four k-points moved an element's in r²SCAN by under 1% on average. No larger cell was tried, and no second code has repeated a film.", "lab_check": "Against seven measured couplings of Zn, Ga and O in crystalline oxides and hydroxides, r²SCAN's median miss was 20%, which misses our bar of 15%, LAK's 20% and HSE06's 18%. r²SCAN's were 20 to 26% too small at three Ga, 43% at the one Zn, and up to 17% too large at three O. With semicore potentials, which we tried afterwards, its median miss was 18%. We found none at In or H, or in a film.", "series": "Quadrupole couplings: oxygen vacancies in amorphous In–Ga oxide (In:Ga = 3:1)", "cell": {"name": "cell 6, site 129", "atoms_with_no_defect": "In54 Ga18 O108", "side_Å": 13.28, "film's_density_g/cm³": 6.51}, "charge": "0", "metals_about_the_vacant_site_in_the_perfect_film": "In4", "atoms_within_4_Å_of_the_defect_or_described_below,_by_their_numbers_in_this_cell,_xyz_in_Å": "the vacant site: 0.00 0.00 0.00; In 38: -0.76 -1.64 0.39; In 50: 1.75 0.31 1.02; In 53: -1.65 1.43 1.06; In 4: -0.33 0.89 -2.40; O 129: 0.44 2.08 1.48; O 72: -1.15 2.21 -0.95; O 96: -2.33 -0.62 1.37; O 149: 1.48 1.74 -1.66; O 144: -2.10 -0.29 -2.01; O 112: 2.72 -1.20 -0.23; O 92: 0.55 -3.12 -0.41; O 94: 0.30 -1.15 -3.03; In 14: 0.75 3.19 -0.39; O 102: 1.72 -1.86 2.30; In 42: 1.81 -2.29 -1.93; O 153: -1.89 -3.00 -0.92; O 80: -0.79 -2.97 2.10; O 98: 3.50 1.41 0.39; O 130: -3.69 1.37 -0.04", "about_this_form": ["In r²SCAN this form's highest filled level lies over the conduction edge or within 0.3 eV of it, so in a larger cell the band may take its electrons."], "nuclei": [{"nucleus": "¹⁷O of atom 72", "is": "the most changed O within 4 Å", "neighbours_(and_how_many_O_each_metal_has)": "In at 2.12 Å (5 O), In at 2.21 Å (5 O), In at 2.21 Å (6 O), In at 2.23 Å (6 O)", "from_the_defect_Å": 2.67, "in_the_perfect_film": "In at 2.12 Å (6 O), In at 2.17 Å (6 O), In at 2.20 Å (5 O), In at 2.24 Å (7 O)", "moved_from_there_Å": 0.13, "in_the_perfect_film_in_r²SCAN": {"C_Q_MHz": -1.4, "η": 0.98}, "C_Q_MHz": {"r²SCAN": 1.26, "LAK": 1.18, "HSE06": -1.37}, "η": {"r²SCAN": 0.93, "LAK": 0.85, "HSE06": 0.93}}, {"nucleus": "¹¹⁵In of atom 50", "is": "a metal with a share of the trapped electrons", "neighbours": "O at 2.16, 2.18, 2.25, 2.44 and 2.52 Å; nearest metal In at 3.24 Å", "from_the_defect_Å": 2.05, "in_the_perfect_film": "O at 2.13, 2.14, 2.19, 2.25, 2.38 and 2.49 Å; nearest metal In at 3.25 Å", "moved_from_there_Å": 0.11, "s_electrons_gained_in_r²SCAN": 0.09, "in_the_perfect_film_in_r²SCAN": {"C_Q_MHz": 242, "η": 0.35}, "C_Q_MHz": {"r²SCAN": 281, "LAK": 283, "HSE06": 298}, "η": {"r²SCAN": 0.16, "LAK": 0.15, "HSE06": 0.18}}, {"nucleus": "¹¹⁵In of atom 38", "is": "a metal with a share of the trapped electrons", "neighbours": "O at 2.10, 2.13, 2.17 and 2.20 Å; nearest metal Ga at 3.12 Å", "from_the_defect_Å": 1.85, "in_the_perfect_film": "O at 2.07, 2.08, 2.11, 2.12 and 2.13 Å; nearest metal Ga at 3.01 Å", "moved_from_there_Å": 0.25, "s_electrons_gained_in_r²SCAN": 0.08, "in_the_perfect_film_in_r²SCAN": {"C_Q_MHz": 236, "η": 0.76}, "C_Q_MHz": {"r²SCAN": 242, "LAK": 251, "HSE06": 258}, "η": {"r²SCAN": 0.92, "LAK": 0.76, "HSE06": 0.87}}], "other_atoms_within_4_Å": {"columns": "the atom (and its neighbours), its distance from the defect in Å, C_Q in MHz in the perfect film in r²SCAN, the same here in r²SCAN, LAK and HSE06, and η here in r²SCAN", "rows": ["In 53 (6 O, was 7 O) 2.42 -186 -184 -181 -193 0.85", "In 4 (5 O, was 6 O) 2.58 -125 -156 -154 -165 0.93", "O 129 (In4) 2.60 -1.97 -2.29 -2.06 -2.25 0.29", "O 96 (In4) 2.77 2.83 3.17 2.94 3.21 0.78", "O 149 (In3) 2.82 5.89 5.26 4.85 5.58 0.13", "O 144 (In2Ga) 2.92 4.47 4.23 3.94 4.51 0.76", "O 112 (In4) 2.98 -2.72 -2.39 -2.26 -2.67 0.32", "O 92 (In3Ga) 3.19 -1.80 -1.29 -1.33 -1.40 0.22", "O 94 (In3Ga) 3.26 1.59 1.34 1.26 1.39 0.26", "In 14 (5 O) 3.30 -287 -287 -284 -302 0.43", "O 102 (In3Ga) 3.42 -1.09 1.43 1.34 1.62 0.92", "In 42 (6 O) 3.50 148 -147 -146 -154 0.89", "O 153 (InGa2) 3.66 2.88 2.90 2.72 3.08 0.34", "O 80 (In2Ga) 3.73 5.34 5.26 4.91 5.48 0.57", "O 98 (In3) 3.79 4.44 4.53 4.18 4.81 0.54", "O 130 (In2Ga2) 3.93 3.28 3.17 3.06 3.24 0.49"]}, "run_times": ["r²SCAN ground state, with core levels and field gradients, in VASP, 2 runs (179 to 180 atoms): 853 to 855 s each on 16 vCPUs (AMD EPYC).", "LAK ground state, with core levels and field gradients, in VASP (179 atoms): 756 s on 16 vCPUs (Intel Xeon).", "HSE06 ground state, with core levels and field gradients, in VASP (179 atoms): 3,208 s on 16 vCPUs (AMD EPYC)."]}